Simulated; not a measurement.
{"formula": "Cu2CdSnS4", "space_group": "Pmn2_1", "property": "point defect", "of": {"defect": "In on Cd's site"}, "method": {"name": "DD-RSH-CAM supercell at one k-point, with the atoms held where r²SCAN left them after a search in PBEsol, and corrected for its size", "program": "VASP 6.6.1, with our DFT code for the band gap and the permittivities, and pydefect 0.10.1 for the correction", "known_error": "Seventeen donors' levels were 0.19 eV from measured ones on average, but the six deeper than 0.1 eV were 0.4 off and the worst 1.7."}, "notes": ["Only the nearest neighbours are listed, so longer bonds may be left out.", "A shallow level's depth isn't the hybrid's own, since the model takes its mass and permittivity from the study in r²SCAN.", "The remaining notes are on the crystal's structure and ground state.", "r²SCAN puts Cu's and Ag's filled d levels too high, so such a compound's gap is typically 0.6 to 1.1 eV too narrow, and can close."], "caution": "Some of these results are doubtful; see the notes after them.", "values": {"host_band_gap_eV": 1.56, "stable_charges": [1, 0], "transition_levels": [{"charges": "+1/0", "above_valence_band_eV": 1.55, "below_conduction_band_eV": 0.01, "kind": "shallow donor"}]}, "structure": {"cell": {"a": 7.853, "b": 6.719, "c": 6.43}, "sites": [["Cu", "4b", 0.2504, 0.1677, 0], ["Cd", "2a", 0, 0.3335, 0.5015], ["Sn", "2a", 0, 0.6737, 0.9994], ["S", "2a", 0, 0.3235, 0.8981], ["S", "2a", 0, 0.6951, 0.3787], ["S", "4b", 0.257, 0.1477, 0.3573]], "relaxed_in": "r²SCAN", "starting_structure": "a guess, made by putting other elements into a known structure and scaling its cell"}, "ground_state": {"method": "r²SCAN", "program": "our DFT code", "energy_above_hull_meV_per_atom": 9, "magnetic_order": "none"}, "notes_on_the_results": {"notes": ["Those differ slightly, which adds to the error of any difference between the runs, and can by itself fail a check.", "Charges from +1 to −1 were calculated, in a supercell of 64 atoms whose images lie 12.2 Å apart. There, at one mean-value k-point, away from Γ, VASP relaxed ten defect structures with PBEsol, and then, with r²SCAN, the best at each charge that the defect held. A relaxation stops, often at its first step in the second functional, once it is predicted to gain under 4 meV more in the first or 8 meV in the second, and that gain is counted. One that runs out of steps may have up to 50 meV left. The size correction (after Kumagai and Oba) uses a static permittivity of 10.8 to 11.8 by axis, from our DFT code's perturbation theory with r²SCAN. That functional gives this crystal a direct gap of only 0.33 eV, so the permittivity is a rough one, from a coarse k-mesh that avoids the points of high symmetry.", "VASP then ran DD-RSH-CAM on three of the defect's structures and on the perfect cell, with the atoms held. Those are the states that were stable in r²SCAN or might become so, and the hybrid hasn't tested any other charge. The valence-band top is the perfect cell's highest level, moved by r²SCAN's step from its k-point to the true top, and the gap of 1.6 eV is DD-RSH-CAM's by our DFT code. These values leave out spin–orbit coupling, which narrows the ground state's gap by 0.02 eV. DD-RSH-CAM's share of exact exchange falls from 100% at short range to 11% at long range, which is the inverse of the crystal's electronic permittivity, and is half way between at 0.4 Å. In our tests DD-RSH-CAM gives Cu₂O its measured gap, but makes those of CuCl, CuBr and CuI 0.5 to 0.8 eV too wide.", "As the Fermi level rises through the gap, the defect's charge goes from +1 to 0. (+1/0) is shallow: no deeper state of its electron was found, and a hydrogen-like model with a calculated band mass of 0.13 free-electron masses binds it by roughly 0.014 eV. No negative state was found to be stable in the gap (though the crossing (+1/−1) lies only 0.50 eV inside the conduction band).", "Counting from the valence-band top, the study from r²SCAN's energies, in HSE06's gap of 1.1 eV, has (+1/0) shallow, about 0.014 eV from the conduction-band bottom by a hydrogen-like model.", "At a charge of +1, it has 4 S at 2.51 Å, where Cd had 4 S at 2.55 Å.", "At a charge of −1 the extra electrons spread widely from each of the search's usual starting structures that settled in PBEsol, whose conduction band lies too low. So three distorted starting structures were relaxed again at a k-point where that band lies 0.25 eV higher. The lowest structure that kept those electrons localised was relaxed in r²SCAN at the usual k-point, and kept them there too.", "Another form of this crystal is 3 meV per atom lower, so this one may be unstable to a distortion that this supercell can't hold."]}, "run_times": {"this_property": ["Our DFT code, r²SCAN DFPT permittivity and Born charges with their ground state (16 atoms, 120 k-points, further k-points of its own for the field's response): 2.6 min on 16 vCPUs (AMD EPYC).", "Our DFT code, RPA@r²SCAN dielectric matrix at one q-point with its ground state (16 atoms, 2 k-points, 1,415 empty bands, 150 eV screening cutoff): 74 s on 16 vCPUs (Intel Xeon).", "Our DFT code, DD-RSH-CAM single point (16 atoms, 54 k-points): 6.6 min on 16 vCPUs (Intel Xeon).", "Our DFT code, DD-RSH-CAM's screened stand-in single point with band energies (16 atoms, 54 k-points, bands at 1 k-point): 8.1 min on 16 vCPUs (Intel Xeon).", "Our DFT code, r²SCAN single point (16 atoms, 36 k-points): 21 s on 4 vCPUs (Intel Xeon).", "Our DFT code, HSE06 single point with band energies (16 atoms, 54 k-points, bands at 1 k-point): 5.2 min on 16 vCPUs (Intel Xeon).", "Our DFT code, r²SCAN single point with band energies (16 atoms, 64 k-points, bands at 4 k-points): 25 s on 4 vCPUs (Intel Xeon).", "Our DFT code, r²SCAN DFPT permittivity and Born charges with their ground state (16 atoms, 36 k-points): 6.5 min on 16 vCPUs (Intel Xeon).", "Our DFT code, r²SCAN DFPT Γ-point phonons with their ground state (16 atoms, 36 k-points): 57 min on 16 vCPUs (Intel Xeon).", "pydefect, finite-size charge corrections, 12 runs: 2 s each on 4 vCPUs, summing to 24 s.", "Its runs, timed or not, include those on the perfect crystal, and the semilocal search for the defect's structures."]}}